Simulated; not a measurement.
{"film": "Rh", "face": "Rh(111)", "precursor": "Rh(hfac)(CO)2", "co_reactants": ["O3"], "abbreviations": {"Hhfac": "hexafluoroacetylacetone (enol), C5H2O2F6", "hfac": "hexafluoroacetylacetonate, C5HO2F6"}, "about": "A calculated cycle of thermal atomic layer deposition (ALD), in growth on one face of the film itself, so it says nothing of nucleation on another material. Its values are calculated, and use a measurement only where they say so. The precursor and the process may never have been tried, and volatility wasn't calculated. * marks an adsorbed species, (g) a gas and (s) a solid. Formulas show which atoms are joined, and no multiple bonds.", "caveat": "In rev-vdW-DF2's tests of this slab with Cl, CO and an adatom, a finer k-mesh than the energies' moved an energy of adsorption by up to 0.01 eV (0.6%), a wider cell (where the site was the same) by 0.04 eV (2.1%), and more held layers by 0.06 eV (3.0%), where the percentages are of those energies' mean size. The clean slab has no moment in rev-vdW-DF2, but r²SCAN+rVV10 has a magnetic state that is 3 meV an atom lower, which isn't used.", "series": ["Thermal ALD on Rh(111) with O3, in which the metal's precursor changes", "Thermal ALD on Rh(111) from Rh(hfac)(CO)2, in which the co-reactant changes", "Thermal ALD from Rh(hfac)(CO)2 and O3, in which the film or its face changes"], "conditions": "Rh(hfac)(CO)2 at 10 Pa for 2 s, then O3 at 100 Pa for 10 s, each followed by 5 s in vacuum.", "method": {"slab": "The slab was cut from the crystal at rev-vdW-DF2's lattice (a = 3.811 Å), and is 6.6 Å thick, with its lowest 50% of atoms held.", "dft": "Plane-wave PAW DFT in our DFT code. Each adsorbed fragment and each step was calculated alone on a slab about 11 to 14 Å wide. Learned potentials proposed poses and paths, and rev-vdW-DF2 gave the structures and the adsorbates' harmonic vibrations. r²SCAN+rVV10, optB88-vdW and RPBE are single points on those. optB88-vdW is close kin to rev-vdW-DF2, so their agreement shows little. RPBE has no dispersion, and can leave a molecule unbound on those structures, which acts as a false barrier to its landing, so its kinetics means little for bulky precursors. r²SCAN+rVV10 would make this slab a magnet, so for states with a moment it ran without spin, and rev-vdW-DF2's change with spin was added. ", "network": "The steps were listed by rule: the loss of each ligand, the scissions of small fragments, chosen transfers of H and of ligands, and the ways to volatile products. A step outside that list may be faster. A metal complex or silane that any of our cycles doses is taken only in the pose in which it lands, even where a step makes it on the face. Some have a form that is lower by 0.2 to about 2 eV, so such a step can be far too slow. A larger ligand breaks down only by the one or two routes that a rough search with the learned potential PET-MAD found easiest, and takes H in one order. That choice matters: for one Ru precursor, adding other cycles' carbon fragments cut the growth 7 to 600 times, and the precursor's own deposition thousands of times.", "rates": "Harmonic transition-state theory, on the adsorbates' own modes less a saddle's lowest, with those under 50 cm⁻¹ raised to that, and ideal gases with their full entropy. There's no tunnelling, and equivalent paths count once. Diffusion and a molecule's landing in its adsorbed state are assumed to have no barrier. An atom joins or leaves a solid, with no barrier, as a bare adatom. On a flat face a lone one usually lies well above the solid, so the last ligand may leave more easily at a real step or island. A metal atom can also do so with one of the face's O, as at a kink, and in a further run with one halogen. Either can give etching, which may or may not be real. Where DFT's layers of a compound film's own elements, or of Al or Zn, gather into islands, atoms also pass straight between those and the solids, which can speed etching as well as growth, though a step's values are a lone adatom's. Other atoms first have to leave theirs.", "simulation": "Our own mean-field rate equations, with 15 sites a nm² and nothing fitted to measurements, ran from the clean face for up to 100 cycles. Residues can go on building up for thousands, so even a growth that isn't marked as still changing may later fall, or stop. By-products never return, one with a metal, Si or B but no C or H leaves no faster than its vapour pressure in that functional allows (where it isn't also a reactant, and the calculated solids and 100 Pa of O2 can make it up; RPBE's is often many powers of ten above the others', and can give false etching), and the face keeps its structure. In a cycle, residues stay on top and block the face, and a solid that their chemical potentials favour is only noted. The precursor was also run by itself, on the steps that all its cycles on this face share, and once more with its metal's carbides, nitrides, oxides and phosphides free to grow and one atomic layer of the film within reach. Any carbon of its own can also become graphite, with no barrier, in a third such run, and in no other. In those three its own O, and its N except on a nitride, are crowded as its other fragments are. No other solid has a surface of its own, so the model can miss the growth of an oxide that ends a real window. The cycles ended sooner only where they repeated exactly, or were very slow to integrate. Any others are marked as still changing if their deposit varied by over 5% plus 0.005 atoms a nm² in the last 30, unless they swing. A swing's mean can depend on the time steps. Bare foreign adatoms that are under 1e-20 a site name no solid, unless the face also holds islands of them, or bare carbon chains.", "crowding": "A fragment's binding weakens as in DFT's layers of it, or of one with the same two or more atoms other than H, and steeply beyond the densest, which a small cell can make too sharp for a large ligand. Any other, and NH3, is raised by the layer's spreading pressure times its van der Waals footprint, and if it's volatile by at most its binding. Any attraction in DFT's layers is left out, unless single atoms gather into islands. A gas with a calculated vapour pressure counts as volatile above 1e-4 Pa, a sharp switch that can itself start or stop the growth. Only this cycle's own layers lend their curves, so another cycle on this face may crowd the same fragment differently. A molecule that may lie on top of the layer takes almost no room, so one that evaporates slowly can pile up past a layer. A metal complex's saddle is raised as its reactants are, and any other by the mean of its two sides. There are no hydrogen bonds between unlike species, so NH3 and H2O are hindered too much. In 5678 of our rev-vdW-DF2 calculations of a fragment or a saddle in a layer of another, made after this rule was chosen, the mean rise was 0.52 eV, and 0.80 eV by this rule, whose mean error was 0.50 eV (77% of the rises' mean size). 40% of those layers were of O, CO, Cl or F, and 75% on pure metals. A full layer can jam, since a step's products need their whole size in it, which can give a false lack of growth. Growth can be very sensitive to those sizes: making one residue 7% smaller cut one cycle's a hundredfold, and giving fragments that differ only in H their own sizes, in place of one, moved some onsets by over 200 K, in several functionals alike. The model also assumes that H crowds only H, that bare metal atoms crowd only each other, that a co-reactant's own O, N, halogen, Si, B, Al or Zn species crowd only each other (but for O beside a halide or oxide precursor), and that all the rest crowd each other. In DFT's layers those groups do crowd each other. The assumption stands in for a real layer's defects and for reactions on top of it, so the groups' amounts can add up to more than a real face holds. One further run has a single group. Where a layer was calculated in two cells, and its lone fragment binds more strongly in the wider one than in the narrower, that gain is left out, as is any smaller repulsion."}, "checks_against_measurements": ["This model missed our pass mark against published processes (70% of each outcome right, and temperatures within 50 K, better than guessing their median and 75% in order). So did an earlier version, whose cases guided its changes. It ran at its own doses, on flat faces, and is fitted to no case, but wasn't built blind to any. Growth counted, self-limited or not, at any temperature that the paper tried, unless one foreign solid stayed favoured. The figures are rev-vdW-DF2's. Its new cases are too few for a pass. Of 6 processes that grew the metal, it grew it in 3, but all of those are just old cases with one more dose. In 6 that grew an oxide or a nitride, it grew no metal, but nothing else either. For 7 precursors, its temperatures of decomposition were a mean 219 K from the published ones (42% of the absolute temperature; +162 K with its sign), or 120 K (23%; +40 K) if their carbon can become graphite, against 85 K for guessing their median. Many of the published ones are only upper bounds, and one is disputed. On the old cases, which are no test of the changes, it grew the metal in 19 of the 24 that did (RPBE in 4, and rev-vdW-DF2 in 2 if every adsorbate crowds every other), and wrongly in 3 of the 11 that didn't. It was off by 78 K (16%; +58 K) in 18 lowest reported temperatures of growth, against 47 K for guessing, and by 267 K (50%; +255 K) in 8 of decomposition, or 126 K (24%; +37 K) with graphite, against 86 K. Temperatures outside 50 to 650 °C count as those ends, and without graphite 9 of the 15 precursors didn't decompose below 650 °C. Most of the processes that grew the metal burn the ligands of Ru, Rh or Ir, and none confirms the model's growth from a chloride, or of a silicide or an aluminide.", "Against the tabulated enthalpies of 26 whole reactions of 12 precursors (halides, carbonyls and RuO₄), for each molecule of precursor, the mean absolute error was 1.57 eV (47% of the mean size) in rev-vdW-DF2, 1.59 (47%) in r²SCAN+rVV10, 1.94 (57%) in optB88-vdW and 1.76 (52%) in RPBE. Every one was too far uphill in every method, so the methods' spread doesn't show this error. VASP repeated three of them in all but RPBE, and was a further 0.05 to 0.36 eV uphill (2% to 13% of the error). In rev-vdW-DF2, 93 differences between them of over 0.3 eV (5.1 on average) were 15% off, and 95% had the right sign. So rev-vdW-DF2 missed our pass mark (0.5 eV and 15%). For 3 that burn two precursors' ligands, the mean absolute error was 5.53 eV (8.9% of the mean size) in rev-vdW-DF2, 4.46 (7.1%) in r²SCAN+rVV10, 5.67 (9.1%) in optB88-vdW and 4.88 (7.8%) in RPBE. So rev-vdW-DF2 missed our pass mark (the same).", "Against 15 barriers of small molecules on Ru, Rh, Ir and NiAl, derived from measurements (three are those of functionals that match molecular beams, one of them RPBE), the mean absolute error was 0.41 eV (46% of the mean size) in rev-vdW-DF2, 0.50 (55%) in r²SCAN+rVV10, 0.35 (39%) in optB88-vdW and 0.16 (18%) in RPBE. On average rev-vdW-DF2 put the 7 from the gas 0.56 eV (77%) too low, the 5 splittings on the surface 0.29 eV (31%) too low and the 3 recombinations 0.28 eV (22%) too high. In rev-vdW-DF2, 29 differences between them of over 0.2 eV (0.87 on average) were 58% off, and 86% had the right sign. So rev-vdW-DF2 missed our pass mark (0.2 eV and 25%, with differences under 50% off and 85% right in sign). RPBE met it. Trends between faces are barely tested. No measured case had a halogen, a precursor or a large ligand, or was on Mo or a silicide.", "Against 9 binding energies of H, O and small molecules on Ru, Rh and Ir, derived from measurements, the mean absolute error was 0.33 eV (29% of the mean size) in rev-vdW-DF2, 0.49 (43%) in r²SCAN+rVV10, 0.33 (29%) in optB88-vdW and 0.29 (25%) in RPBE. In rev-vdW-DF2, all of them were too strong. RPBE's error is mostly that of NH₃ and two alkanes, which it binds too weakly or not at all. In rev-vdW-DF2, 7 differences between them of over 0.2 eV (0.61 on average) were 25% off, and 100% had the right sign. So rev-vdW-DF2 missed our pass mark (0.2 eV and 25%, with differences under 50% off and 85% right in sign). Trends between faces are barely tested. No measured case had a halogen, a precursor or a large ligand, or was on Mo or a compound."], "this_network": {"fragments": 70, "steps": {"with a saddle": 122, "with no saddle on their lowest proposed path": 1, "with an estimated top": 2, "dropped, since a fragment of theirs falls apart by itself": 2, "left out for want of a value": 1}, "layers": 12, "left_out": ["CH2* + O* → CH* + OH*"]}, "how_steps_are_given": "Each functional's list is the reaction energy and the barrier (electronic, in eV), and log10 of the rate constant per second at 200, 300 and 400 °C. All are for the bare face, and count from reactants that lie apart, so crowding changes them. A rate is the constant times each reactant's coverage, and a landing's is for one site at its dose's pressure. The bonds and the prefactor are rev-vdW-DF2's, and the prefactor goes with the electronic barrier at 300 °C. The lists of fastest steps rank only scissions, chosen transfers and desorption, and not additions or most other reverse steps, which may be faster.", "cycle": {"simulation": "rev-vdW-DF2's at 400 °C", "outcome": "self-limited growth", "its last cycle's balance for each Rh atom, to two figures, without traces but with side reactions, which an endless supply of gas can make huge": "Rh(hfac)(CO)2(g) + 3e+06 O3(g) → Rh(s) + 2.5 CF2O(g) + 2.5 CO2(g) + 1.9 CO(g) + 4.4e+06 O2(g) + HF(g)", "route": "One closed route along that cycle's net flows, for one unit of Rh. Others run beside it, so its net reaction needn't be the balance.", "net": {"reaction": "Rh(hfac)(CO)2(g) + 7/2 O3(g) → Rh(s) + 5/2 CF2O(g) + 1/2 CO2(g) + 4 CO(g) + 7/2 O2(g) + HF(g)", "electronic energy, and free energy at 200, 300 and 400 °C with each gas at 1 bar, in eV": {"rev-vdW-DF2": [-8.27, -13.81, -14.89, -15.96], "r²SCAN+rVV10": [-9.48, -15.01, -16.09, -17.16], "optB88-vdW": [-8.53, -14.07, -15.15, -16.22], "RPBE": [-9.61, -15.15, -16.23, -17.3]}, "agreement": "The functionals agree on the sign at 300 °C, where they differ by up to 1.34 eV, or 9% of its mean size.", "by_other_methods": {"about": "Enthalpy at 298 K, partly from measurement. The gases and the solid's free atoms are in each method, in Gaussians, with rev-vdW-DF2's vibrations. The atoms condense by their elements' measured enthalpies of sublimation (CRC Handbook, 2000), and a compound forms from its elements in rev-vdW-DF2. It has no spin–orbit coupling, whose lowering of a heavy atom would put deposition further downhill. No rate or simulation uses it. Against the tabulated enthalpies of 12 reductions of gaseous halides and oxides by H₂, the mean absolute error was 0.46 eV (20% of the mean size) in ωB97M-V, 0.55 (23%) in ωB97M(2) and 0.35 (15%) in CCSD(T). So ωB97M-V missed our pass mark (0.5 eV and 15%). On the 26 reactions by which the slabs' methods were checked, the mean absolute error was 0.72 eV (21% of the mean size) in ωB97M-V, 0.85 (25%) in ωB97M(2) and 0.32 (9.4%) in CCSD(T). On the 3 that burn ligands, the mean absolute error was 1.68 eV (2.7% of the mean size) in ωB97M-V, 1.68 (2.7%) in ωB97M(2) and 0.32 (2.1%) in CCSD(T) (on the 1 that gave a value). No scored case had Rh or Ir.", "enthalpy_at_25_°C_eV": {"CCSD(T)": -11.28, "ωB97M-V": -12.55, "ωB97M(2)": -11.93}}}, "doses": [{"dose": "Rh(hfac)(CO)2", "sum": "Rh(hfac)(CO)2(g) + 2 O* → Rh(s) + 2 CF2O(g) + 4 CO(g) + HF(g) + CF*", "steps": [{"step": "Rh(hfac)(CO)2(g) → Rh(hfac)(CO)2*", "rev-vdW-DF2": [-3.38, 0.0, 3.6, 3.6, 3.5], "r²SCAN+rVV10": [-4.25, 0.0, 3.6, 3.6, 3.5], "optB88-vdW": [-3.41, 0.0, 3.6, 3.6, 3.5], "RPBE": [-0.41, 0.0, 1.5, 0.8, 0.3]}, {"step": "Rh(hfac)(CO)2* → Rh(hfac)(CO)* + CO*", "rev-vdW-DF2": [0.09, 0.4, 9.3, 10.0, 10.6], "r²SCAN+rVV10": [0.2, 0.44, 8.9, 9.7, 10.3], "optB88-vdW": [0.09, 0.38, 9.5, 10.2, 10.7], "RPBE": [-0.15, 0.27, 10.7, 11.2, 11.6], "bonds_at_the_saddle": "Rh–C 2.93 Å", "log10_prefactor": 13.5}, {"step": "Rh(hfac)(CO)* → Rh(hfac)* + CO*", "rev-vdW-DF2": [0.26, 0.46, 7.9, 8.7, 9.3], "r²SCAN+rVV10": [0.28, 0.48, 7.7, 8.6, 9.2], "optB88-vdW": [0.31, 0.51, 7.4, 8.3, 8.9], "RPBE": [0.29, 0.56, 6.8, 7.8, 8.5], "bonds_at_the_saddle": "Rh–O 2.78 Å", "log10_prefactor": 12.8}, {"step": "Rh(hfac)* → Rh* + hfac*", "rev-vdW-DF2": [0.09, 0.37, 8.2, 8.9, 9.4], "r²SCAN+rVV10": [0.03, 0.32, 8.7, 9.3, 9.7], "optB88-vdW": [0.15, 0.41, 7.7, 8.5, 9.0], "RPBE": [0.21, 0.54, 6.4, 7.4, 8.1], "bonds_at_the_saddle": "Rh–O 2.72 Å", "log10_prefactor": 12.1}, {"step": "hfac* → CHC(CF3)O* + CF3CO*", "rev-vdW-DF2": [-0.02, 0.72, 6.4, 7.7, 8.6], "r²SCAN+rVV10": [-0.02, 0.78, 5.7, 7.1, 8.1], "optB88-vdW": [0.06, 0.77, 5.8, 7.2, 8.2], "RPBE": [-0.26, 0.6, 7.7, 8.8, 9.5], "bonds_at_the_saddle": "C–C 1.93 Å", "log10_prefactor": 14.0}, {"step": "CHC(CF3)O* → CC(CF3)O* + H*", "rev-vdW-DF2": [-0.05, 0.52, 8.6, 9.4, 10.0], "r²SCAN+rVV10": [-0.11, 0.52, 8.7, 9.5, 10.0], "optB88-vdW": [0.02, 0.59, 7.9, 8.8, 9.5], "RPBE": [-0.01, 0.57, 8.1, 9.0, 9.6], "bonds_at_the_saddle": "C–H 1.61 Å", "log10_prefactor": 14.0}, {"step": "CC(CF3)O* → CF3CO* + C*", "rev-vdW-DF2": [-0.1, 0.69, 6.0, 7.2, 8.1], "r²SCAN+rVV10": [-0.23, 0.67, 6.2, 7.4, 8.2], "optB88-vdW": [-0.08, 0.71, 5.8, 7.0, 7.9], "RPBE": [0.02, 0.7, 5.9, 7.1, 8.0], "bonds_at_the_saddle": "C–C 2.03 Å", "log10_prefactor": 13.3}, {"step": "CF3CO* → CF3* + CO*", "times": "2", "rev-vdW-DF2": [-0.88, 1.38, -0.8, 1.7, 3.5], "r²SCAN+rVV10": [-0.92, 1.41, -1.0, 1.5, 3.3], "optB88-vdW": [-0.89, 1.4, -0.9, 1.6, 3.4], "RPBE": [-0.99, 1.37, -0.7, 1.8, 3.6], "bonds_at_the_saddle": "C–C 2.02 Å", "log10_prefactor": 13.9}, {"step": "CF3* → CF2* + F*", "times": "2", "rev-vdW-DF2": [-0.09, 0.35, 9.2, 9.8, 10.3], "r²SCAN+rVV10": [-0.21, 0.34, 9.3, 9.9, 10.3], "optB88-vdW": [-0.09, 0.34, 9.3, 9.9, 10.4], "RPBE": [0.11, 0.45, 8.1, 8.9, 9.5], "bonds_at_the_saddle": "C–F 1.94 Å", "log10_prefactor": 12.9}, {"step": "CF2* + O* → CF2O*", "times": "2", "rev-vdW-DF2": [0.09, 1.05, 1.8, 3.7, 5.1], "r²SCAN+rVV10": [0.09, 1.13, 0.9, 3.0, 4.5], "optB88-vdW": [0.08, 1.03, 1.9, 3.9, 5.2], "RPBE": [0.06, 1.01, 2.1, 4.0, 5.4], "bonds_at_the_saddle": "O–C 2.05 Å", "log10_prefactor": 13.0}, {"step": "CF2O* → CF2O(g)", "times": "2", "rev-vdW-DF2": [0.57, 0.57, 11.4, 12.4, 13.0], "r²SCAN+rVV10": [0.88, 0.88, 8.2, 9.7, 10.7], "optB88-vdW": [0.61, 0.61, 11.0, 12.1, 12.8], "RPBE": [-0.31, 0.0, 13.0, 13.1, 13.1], "log10_prefactor": 17.4}, {"step": "CO* → CO(g)", "times": "4", "rev-vdW-DF2": [2.1, 2.1, -5.7, -1.9, 0.7], "r²SCAN+rVV10": [2.3, 2.3, -7.8, -3.7, -0.8], "optB88-vdW": [2.0, 2.0, -4.6, -1.0, 1.5], "RPBE": [1.58, 1.58, -0.2, 2.7, 4.6], "log10_prefactor": 16.6}, {"step": "C* + F* → CF*", "rev-vdW-DF2": [-0.44, 1.05, 1.6, 3.5, 4.9], "r²SCAN+rVV10": [-0.21, 1.28, -0.8, 1.5, 3.2], "optB88-vdW": [-0.41, 1.06, 1.5, 3.4, 4.8], "RPBE": [-0.61, 0.95, 2.6, 4.4, 5.6], "bonds_at_the_saddle": "C–F 1.92 Å", "log10_prefactor": 12.8}, {"step": "F* + H* → HF*", "rev-vdW-DF2": [0.21, 0.78, 6.0, 7.4, 8.3], "r²SCAN+rVV10": [0.47, 0.97, 3.9, 5.6, 6.9], "optB88-vdW": [0.2, 0.79, 5.9, 7.3, 8.3], "RPBE": [-0.13, 0.68, 7.0, 8.2, 9.0], "bonds_at_the_saddle": "F–H 1.39 Å", "log10_prefactor": 14.2}, {"step": "HF* → HF(g)", "rev-vdW-DF2": [0.19, 0.19, 11.6, 11.8, 12.0], "r²SCAN+rVV10": [0.25, 0.25, 11.0, 11.3, 11.5], "optB88-vdW": [0.21, 0.21, 11.4, 11.6, 11.8], "RPBE": [0.05, 0.05, 13.0, 13.0, 13.0], "log10_prefactor": 13.5}, {"step": "Rh* → Rh(s)", "reaction_energy_eV": {"rev-vdW-DF2": -1.55, "r²SCAN+rVV10": -1.62, "optB88-vdW": -1.47, "RPBE": -1.36}}]}, {"dose": "O3", "sum": "7/2 O3(g) + CF* → 1/2 CF2O(g) + 1/2 CO2(g) + 7/2 O2(g) + 2 O*", "steps": [{"step": "O3(g) → O2* + O*", "times": "7/2", "note": "No minimum was found for O3*, whose pieces stand for it.", "rev-vdW-DF2": [-5.22, 0.0, 5.1, 5.0, 5.0], "r²SCAN+rVV10": [-5.83, 0.0, 5.1, 5.0, 5.0], "optB88-vdW": [-5.32, 0.0, 5.1, 5.0, 5.0], "RPBE": [-4.15, 0.0, 5.1, 5.0, 5.0]}, {"step": "CF* + O* → CFO*", "times": "1/2", "rev-vdW-DF2": [0.27, 1.79, -5.7, -2.4, 0.0], "r²SCAN+rVV10": [0.32, 1.88, -6.7, -3.2, -0.7], "optB88-vdW": [0.21, 1.78, -5.6, -2.3, 0.0], "RPBE": [0.08, 1.78, -5.6, -2.3, 0.1], "bonds_at_the_saddle": "O–C 1.86 Å", "log10_prefactor": 13.4}, {"step": "CFO* → CO* + F*", "times": "1/2", "rev-vdW-DF2": [-0.79, 0.27, 10.4, 10.9, 11.3], "r²SCAN+rVV10": [-0.91, 0.33, 9.8, 10.4, 10.9], "optB88-vdW": [-0.8, 0.23, 10.9, 11.3, 11.6], "RPBE": [-0.71, 0.14, 11.9, 12.1, 12.3], "bonds_at_the_saddle": "C–F 1.44 Å", "log10_prefactor": 13.3}, {"step": "CF* + F* → CF2*", "times": "1/2", "rev-vdW-DF2": [0.68, 1.06, 1.3, 3.3, 4.7], "r²SCAN+rVV10": [0.83, 1.22, -0.3, 2.0, 3.5], "optB88-vdW": [0.67, 1.03, 1.6, 3.6, 4.9], "RPBE": [0.57, 1.0, 2.0, 3.9, 5.2], "bonds_at_the_saddle": "F–C 1.85 Å", "log10_prefactor": 12.7}, {"step": "CF2* + O* → CF2O*", "times": "1/2", "values": "as above"}, {"step": "CF2O* → CF2O(g)", "times": "1/2", "values": "as above"}, {"step": "CO* + O* → CO2*", "times": "1/2", "rev-vdW-DF2": [0.95, 1.43, -2.1, 0.6, 2.5], "r²SCAN+rVV10": [1.12, 1.54, -3.2, -0.3, 1.7], "optB88-vdW": [0.86, 1.39, -1.6, 1.0, 2.9], "RPBE": [0.38, 1.36, -1.2, 1.3, 3.1], "bonds_at_the_saddle": "O–C 1.78 Å", "log10_prefactor": 13.2}, {"step": "CO2* → CO2(g)", "times": "1/2", "rev-vdW-DF2": [0.17, 0.17, 12.3, 12.4, 12.5], "r²SCAN+rVV10": [0.27, 0.27, 11.3, 11.6, 11.8], "optB88-vdW": [0.23, 0.23, 11.7, 11.9, 12.1], "RPBE": [-0.11, 0.0, 13.0, 13.1, 13.1], "log10_prefactor": 14.0}, {"step": "O2* → O2(g)", "times": "7/2", "rev-vdW-DF2": [1.7, 1.7, -1.0, 2.1, 4.2], "r²SCAN+rVV10": [1.71, 1.71, -1.1, 2.0, 4.1], "optB88-vdW": [1.73, 1.73, -1.3, 1.8, 3.9], "RPBE": [0.92, 0.92, 7.3, 8.9, 10.0], "log10_prefactor": 17.0}]}]}, "competing_reactions": {"fastest_steps_of_each_reactant_and_ligand": {"Rh(hfac)(CO)2*": [{"step": "Rh(hfac)(CO)2* → Rh(hfac)(CO)* + CO*", "values": "as above"}, {"step": "Rh(hfac)(CO)2* → Rh(CO)2* + hfac*", "rev-vdW-DF2": [0.13, 0.87, 3.9, 5.5, 6.6], "r²SCAN+rVV10": [0.09, 0.89, 3.7, 5.3, 6.4], "optB88-vdW": [0.23, 0.9, 3.6, 5.2, 6.4], "RPBE": [0.11, 0.88, 3.8, 5.4, 6.5], "bonds_at_the_saddle": "Rh–O 2.37 Å", "log10_prefactor": 13.1}, {"step": "Rh(hfac)(CO)2* → Rh(CF3C(O)CC(CF3)O)(CO)2* + H*", "rev-vdW-DF2": [0.29, 1.36, 0.4, 2.7, 4.3], "r²SCAN+rVV10": [0.29, 1.48, -0.8, 1.7, 3.5], "optB88-vdW": [0.41, 1.49, -0.9, 1.6, 3.4], "RPBE": [0.26, 1.28, 1.3, 3.4, 5.0], "bonds_at_the_saddle": "C–H 1.58 Å", "log10_prefactor": 14.7}, {"step": "Rh(hfac)(CO)2* → Rh(hfac)(CO)2(g)", "rev-vdW-DF2": [3.38, 3.38, -16.6, -10.3, -5.9], "r²SCAN+rVV10": [4.25, 4.25, -25.9, -17.9, -12.4], "optB88-vdW": [3.41, 3.41, -16.9, -10.5, -6.1], "RPBE": [0.41, 0.41, 13.0, 13.1, 13.1], "log10_prefactor": 19.5}], "CO*": [{"step": "CO* → CO(g)", "values": "as above"}, {"step": "CO* → C* + O*", "rev-vdW-DF2": [0.96, 2.8, -16.9, -11.8, -8.2], "r²SCAN+rVV10": [0.79, 2.83, -17.2, -12.1, -8.4], "optB88-vdW": [1.0, 2.84, -17.4, -12.2, -8.5], "RPBE": [1.24, 3.04, -19.5, -13.9, -10.0], "bonds_at_the_saddle": "C–O 1.86 Å", "log10_prefactor": 12.8}], "hfac*": [{"step": "hfac* → CHC(CF3)O* + CF3CO*", "values": "as above"}, {"step": "hfac* → CF3C(O)CC(CF3)O* + H*", "rev-vdW-DF2": [0.19, 0.84, 6.0, 7.4, 8.3], "r²SCAN+rVV10": [0.27, 0.91, 5.3, 6.8, 7.8], "optB88-vdW": [0.23, 0.94, 5.0, 6.5, 7.6], "RPBE": [-0.14, 0.83, 6.2, 7.5, 8.4], "bonds_at_the_saddle": "C–H 1.66 Å", "log10_prefactor": 14.8}, {"step": "hfac* + O* → CF3C(O)CC(CF3)O* + OH*", "rev-vdW-DF2": [0.48, 1.44, -0.4, 2.1, 3.8], "r²SCAN+rVV10": [0.55, 1.65, -2.6, 0.3, 2.3], "optB88-vdW": [0.48, 1.42, -0.2, 2.2, 4.0], "RPBE": [0.15, 1.03, 3.9, 5.7, 6.9], "bonds_at_the_saddle": "C–H 1.38 Å, H–O 1.26 Å", "log10_prefactor": 14.7}]}, "the_precursor_alone": {"about": "One dose and purge of the precursor on the clean face at 400 °C, in rev-vdW-DF2's simulation.", "gases_given_off_less_taken_up_per_nm2": {"CO(g)": 10, "Rh(hfac)(CO)2(g)": -3.1, "CF3CHO(g)": 2.0, "HF(g)": 0.38, "H2(g)": 0.37}, "left_on_each_nm2": {"CF*": 5.8, "F*": 2.0, "CF3*": 1.5}, "one_of_its_routes": "Rh(hfac)(CO)2(g) → Rh(s) + CF3CHO(g) + 1/2 CF3* + 3 CO(g) + 3/2 CF*", "steps": [{"step": "Rh(hfac)(CO)2(g) → Rh(hfac)(CO)2*", "values": "as above"}, {"step": "Rh(hfac)(CO)2* → Rh(hfac)(CO)* + CO*", "values": "as above"}, {"step": "Rh(hfac)(CO)* → Rh(CO)* + hfac*", "rev-vdW-DF2": [0.21, 5.8, 7.0, 7.9], "r²SCAN+rVV10": [0.14, 0.6, 6.5, 7.6, 8.3], "optB88-vdW": [0.28, 0.72, 5.1, 6.4, 7.4], "RPBE": [0.25, 0.81, 4.2, 5.7, 6.7], "bonds_at_the_saddle": "Rh–O 2.77 Å", "log10_prefactor": 12.8}, {"step": "hfac* → CF3C(O)CC(CF3)O* + H*", "values": "as above"}, {"step": "CF3C(O)CC(CF3)O* → CC(CF3)O* + CF3CO*", "rev-vdW-DF2": [-0.26, 0.64, 6.4, 7.5, 8.3], "r²SCAN+rVV10": [-0.39, 0.61, 6.8, 7.8, 8.5], "optB88-vdW": [-0.15, 0.74, 5.4, 6.7, 7.6], "RPBE": [-0.13, 0.85, 4.2, 5.6, 6.7], "bonds_at_the_saddle": "C–C 1.95 Å", "log10_prefactor": 13.1}, {"step": "CC(CF3)O* → CF3CO* + C*", "values": "as above"}, {"step": "CF3CO* + H* → CF3CHO*", "rev-vdW-DF2": [0.45, 0.7, 4.9, 6.3, 7.2], "r²SCAN+rVV10": [0.49, 0.74, 4.5, 5.9, 6.9], "optB88-vdW": [0.36, 0.69, 5.0, 6.3, 7.3], "RPBE": [0.43, 0.67, 5.2, 6.5, 7.4], "bonds_at_the_saddle": "C–H 1.38 Å", "log10_prefactor": 12.4}, {"step": "CF3CHO* → CF3CHO(g)", "rev-vdW-DF2": [1.24, 1.24, 5.6, 7.7, 9.2], "r²SCAN+rVV10": [1.63, 1.63, 1.5, 4.4, 6.4], "optB88-vdW": [1.29, 1.29, 5.1, 7.4, 8.9], "RPBE": [0.15, 0.15, 13.0, 13.1, 13.1], "log10_prefactor": 18.7}, {"step": "CF3CO* → CF3* + CO*", "values": "as above"}, {"step": "CF3* → CF2* + F*", "times": "1/2", "values": "as above"}, {"step": "Rh(CO)* → Rh* + CO*", "rev-vdW-DF2": [0.14, 0.35, 9.2, 9.9, 10.3], "r²SCAN+rVV10": [0.17, 0.31, 9.6, 10.2, 10.6], "optB88-vdW": [0.18, 0.34, 9.3, 9.9, 10.4], "RPBE": [0.25, 0.42, 8.5, 9.3, 9.8], "bonds_at_the_saddle": "Rh–C 2.54 Å", "log10_prefactor": 12.9}, {"step": "CF2* → CF* + F*", "times": "1/2", "rev-vdW-DF2": [-0.68, 0.38, 9.0, 9.7, 10.2], "r²SCAN+rVV10": [-0.83, 0.38, 9.0, 9.7, 10.2], "optB88-vdW": [-0.67, 0.36, 9.2, 9.8, 10.3], "RPBE": [-0.57, 0.43, 8.5, 9.2, 9.8], "bonds_at_the_saddle": "F–C 1.85 Å", "log10_prefactor": 13.0}, {"step": "CO* → CO(g)", "times": "3", "values": "as above"}, {"step": "C* + F* → CF*", "values": "as above"}, {"step": "Rh* → Rh(s)", "values": "as above"}]}, "by_thermodynamics": {"about": "Each reactant's most favourable overall reaction by itself or with the film, whatever its rate, among the calculated solids and this network's gases, by rev-vdW-DF2's free energy at 300 °C.", "Rh(hfac)(CO)2": {"reaction": "Rh(hfac)(CO)2(g) → Rh(s) + 15/4 C(s) + 5/4 CF4(g) + 2 CO2(g) + HF(g)", "electronic energy, and free energy at 200, 300 and 400 °C with each gas at 1 bar, in eV": {"rev-vdW-DF2": [-3.29, -5.35, -5.74, -6.13], "r²SCAN+rVV10": [-3.26, -5.31, -5.71, -6.1], "optB88-vdW": [-3.15, -5.2, -5.6, -5.99], "RPBE": [-2.98, -5.03, -5.43, -5.82]}, "agreement": "The functionals agree on the sign at 300 °C, where they differ by up to 0.31 eV, or 6% of its mean size."}, "O3": {"reaction": "3/2 Rh(s) + O3(g) → 3/2 RhO2(s)", "electronic energy, and free energy at 200, 300 and 400 °C with each gas at 1 bar, in eV": {"rev-vdW-DF2": [-5.55, -4.43, -4.21, -3.99], "r²SCAN+rVV10": [-6.35, -5.22, -5.01, -4.79], "optB88-vdW": [-5.94, -4.82, -4.6, -4.38], "RPBE": [-4.22, -3.1, -2.88, -2.67]}, "agreement": "The functionals agree on the sign at 300 °C, where they differ by up to 2.13 eV, or 51% of its mean size."}}, "decomposition_in_the_gas": {"method": "Single points in Gaussian bases in our DFT code, on PBE0-D3(BJ) structures, for the single steps that a search with the learned potential OrbMol-v2 found likeliest. Saddles have transition-state theory's rates, and bonds that break without one a ceiling, from rejoining at every collision. The rates are for 10 Pa of the vapour in 100 Pa of N2, and are forward ones alone, so less is lost where the products rejoin. Surfaces, chains and routes of several steps aren't counted, and can be far faster. Against 5 measured rates of silanes' and aluminium alkyls' eliminations at high pressure, the rates were off by a mean factor of 18.1 in ωB97M-V, 19.8 in PBE0-D3(BJ) and 86.0 in r²SCAN-D4. As free-energy barriers, in ωB97M-V, 8 differences between them of over 0.2 eV (0.68 on average) were 29% off, and 100% had the right sign. So ωB97M-V missed our pass mark (tenfold, with differences under 50% off and 85% right in sign). No transition metal's rate was checked, nor the slowing at low pressure. These rates aren't in the simulation.", "Rh(hfac)(CO)2": {"fastest_at_400_°C": "Rh(hfac)(CO)2 → Rh(hfac)(CO) + CO", "log10 of a ceiling on the calculated channels' forward rate per second at 200, 300 and 400 °C": {"ωB97M-V": [-3.6, 0.2, 2.9], "PBE0-D3(BJ)": [-6.6, -2.2, 0.8], "r²SCAN-D4": [-8.3, -3.6, -0.4], "ωB97M(2)": [-6.4, -2.1, 1.0], "CCSD(T)": [-5.9, -1.6, 1.3]}}, "O3": {"fastest_at_400_°C": "O3 → O2 + O", "log10 of a ceiling on the calculated channels' forward rate per second at 200, 300 and 400 °C": {"ωB97M-V": [0.5, 1.8, 2.7], "PBE0-D3(BJ)": [0.5, 1.8, 2.7], "r²SCAN-D4": [-1.4, 0.2, 1.4], "ωB97M(2)": [0.3, 1.6, 2.5], "CCSD(T)": [-1.6, 0.1, 1.3]}}}}, "simulated_growth": {"about": "Simulated every 25 °C. Growth is the metal's atoms a nm² in the last cycle, and counts from 0.15. It's unlimited, as in chemical vapour deposition, if it's over 30 or if a dose of the precursor by itself still deposits over a quarter as much after 200 to 1,900 s of it, on the shared steps, which lack any traps or routes that this cycle's add. That deposit may then still be changing, by tenfold or more. What one reactant deposits otherwise is named at about that share, and etching is a net loss of the metal. Such rates assume an endless supply of gas. Self-limited growth needn't be saturated, since the cycle may clear the residues that stop a reactant by itself. A window is where growth is self-limited, the metal's share of the deposit is within 9 at.% of the film's, the precursor doesn't go on depositing with its residues, and no foreign solid is named. One is named only if it's favoured at the end of every dose (in unlimited growth, of the precursor's), among the elements and the incomplete set of compounds, nearly all binary, that were calculated. The face also has to hold over one atom a nm² of each of its foreign elements, even if only in whole ligands, so a solid may be favoured within a window too. Of several, the one that gains most for each of its atoms is named, though another may be more stable. All four functionals put every checked deposition from a halide, a carbonyl or RuO4 too far uphill, by about half of its enthalpy's mean size, so a lack of growth, or etching, may be false even where they agree.", "doubt": "The precursor's carbon has no sink in the model's main runs, so any that stays shuts the face, and limits the growth by assumption. A lack of deposition by the precursor alone, or a window's upper end, is therefore no sign that it's stable. In the other limit, if its carbon can also become graphite with no barrier, which may be too easy, the precursor alone still stops up to 650 °C in rev-vdW-DF2. Other residues, or fragments that don't reach bare C, can still shut the face, so that is no sign of stability either. RhO2 leaves as fast as its vapour pressure in the model allows at 350 °C in RPBE. That rate is an upper bound, and the pressure can be several powers of ten off, so any etching, onset or end of growth there is unsure. Whether rev-vdW-DF2 has a window rests on which adsorbates are assumed to crowd each other.", "rev-vdW-DF2": {"outcomes": {"50 to 350 °C": "no growth of Rh, with solid RhO2 favoured", "375 to 650 °C": "self-limited growth"}, "°C": [100, 150, 200, 250, 300, 350, 400], "Rh in a cycle": [0, 0, 0, 0, 0, 0, 5.0], "Rh from the precursor alone, with no sink for its carbon": [0, 0, 0, 0, 0, 0, 0], "Rh from the precursor alone, if its residues can form solids, and its carbon graphite, with no barrier": [0, 0, 0, 0, 0, 0, 0], "C left in broken ligands by its first dose": [6.3, 7.3, 10, 12, 7.9, 7.4, 7.3], "at_350_°C_where_the_cycles_give_no_growth": {"left_on_each_nm2": {"O*": 12, "F*": 7.3, "RhO(hfac)*": 0.41}, "most_limiting_step": "2 O* → O2*, in the dose and purge of O3. Its barrier on the bare face is 2.81 eV. Made ten times faster both ways, it raises the growth a few cycles later from 0.0028 to 4.7, the most of 4 tried that pile up no residue. Over the last 20 of 200 more cycles the mean growth is 4.7 with that haste, and 0.0035 without."}}, "r²SCAN+rVV10": {"outcomes": {"50 to 300 °C": "no growth of Rh, with solid RhO2 favoured", "325 °C": "self-limited growth, with solid Rh2O3 favoured", "350 to 650 °C": "self-limited growth"}, "°C": [100, 150, 200, 250, 300, 350, 400], "Rh in a cycle": [0, 0, 0.0066, 0.0077, 0.062, 4.0, 5.5], "Rh from the precursor alone, with no sink for its carbon": [0.015, 0.0063, 0, 0, 0, 0, 0], "Rh from the precursor alone, if its residues can form solids, and its carbon graphite, with no barrier": [0.026, 0.0074, 0, 0, 0, 0, 0], "still_changing_in_the_last_cycle": "300 °C", "earlier_cycles_that_did_grow_where_the_last_doesn't,_if_ten_or_more": {"300 °C": 17}, "where_the_layer_swings_from_cycle_to_cycle_so_that_the_last_ones'_mean_is_given": "325 °C", "C left in broken ligands by its first dose": [6.9, 7.1, 8.1, 12, 12, 7.8, 7.6], "at_300_°C_where_the_cycles_give_no_growth": {"left_on_each_nm2": {"O*": 16, "RhO(hfac)*": 1.3, "CF3C(O)O*": 1.3, "F*": 0.2}, "most_limiting_step": "None was confirmed. Making CF3C(O)O* → CF3* + CO2* ten times faster both ways raises the growth a few cycles later from 0.058 to 0.2, the most of 29 tried that pile up no residue, but that gain fades. Over the last 20 of 200 more cycles the mean growth is 0.00038 with that haste, and 0.014 without. No other step was followed so long."}}, "optB88-vdW": {"outcomes": {"50 to 350 °C": "no growth of Rh, with solid RhO2 favoured", "375 to 650 °C": "self-limited growth"}, "°C": [100, 150, 200, 250, 300, 350, 400], "Rh in a cycle": [0, 0, 0, 0, 0, 0.042, 5.2], "Rh from the precursor alone, with no sink for its carbon": [0, 0, 0, 0, 0, 0, 0], "Rh from the precursor alone, if its residues can form solids, and its carbon graphite, with no barrier": [0.0059, 0, 0, 0, 0, 0, 0], "still_changing_in_the_last_cycle": "350 °C", "earlier_cycles_that_did_grow_where_the_last_doesn't,_if_ten_or_more": {"350 °C": 20}, "C left in broken ligands by its first dose": [6.5, 8.0, 11, 11, 7.4, 7.2, 7.1], "at_350_°C_where_the_cycles_give_no_growth": {"left_on_each_nm2": {"O*": 12, "RhO(hfac)*": 1.6, "F*": 0.55, "CF3C(O)O*": 0.19}, "most_limiting_step": "2 O* → O2*, in the dose and purge of O3. Its barrier on the bare face is 2.80 eV. Made ten times faster both ways, it raises the growth a few cycles later from 0.041 to 4.5, the most of 27 tried that pile up no residue. Over the last 20 of 200 more cycles the mean growth is 4.5 with that haste, and 0.037 without."}}, "RPBE": {"outcomes": {"50 to 350 °C": "no growth of Rh, with solid RhO2 favoured", "375 to 450 °C": "no growth of Rh", "475 to 650 °C": "etching"}, "°C": [100, 150, 200, 250, 300, 350, 400], "Rh in a cycle": [0, 0, 0, 0, 0, -0.065, -0.13], "Rh from the precursor alone, with no sink for its carbon": [0, 0, 0, 0, 0, 0, 0], "Rh from the precursor alone, if its residues can form solids, and its carbon graphite, with no barrier": [0, 0, 0, 0, 0, 0, 0], "C left in broken ligands by its first dose": [0.51, 0.56, 0.65, 1.6, 1.7, 1.5, 1.4], "at_400_°C_where_the_cycles_give_no_growth": {"left_on_each_nm2": {"O*": 7.9, "F*": 4.2}}}, "rev-vdW-DF2, if every adsorbate crowds every other": {"50 to 425 °C": "no growth of Rh, with solid RhO2 favoured", "450 to 650 °C": "self-limited growth"}}, "one_simulated_cycle": {"about": "Cycle 4 of rev-vdW-DF2's simulation at 400 °C, on each nm². Only the largest amounts are given.", "doses": [{"dose": "Rh(hfac)(CO)2", "gases_given_off_less_taken_up": {"CF2O(g)": 10, "CO(g)": 9.6, "Rh(hfac)(CO)2(g)": -5.0, "HF(g)": 4.9, "CO2(g)": 4.4, "CF4(g)": 0.023, "CF3CHO(g)": 0.019}, "left_after_its_purge": {"CF*": 10, "F*": 0.17}}, {"dose": "O3", "gases_given_off_less_taken_up": {"O2(g)": 22000000, "O3(g)": -15000000, "CO2(g)": 8.2, "CF2O(g)": 1.9}, "left_after_its_purge": {"O*": 9.2, "F*": 6.5}}]}, "simulated_window_up_to_400_°C": {"rev-vdW-DF2": "375 to 400 °C", "r²SCAN+rVV10": "350 to 400 °C", "optB88-vdW": "375 to 400 °C", "RPBE": "none", "agreement": "The functionals disagree on whether there is one.", "rev-vdW-DF2, if every adsorbate crowds every other": "none", "rev-vdW-DF2, if the steps whose tops weren't found have no barrier": "375 to 400 °C", "what the precursor's own deposition leaves of each window if its carbon can also become graphite with no barrier": {"rev-vdW-DF2": "375 to 400 °C", "r²SCAN+rVV10": "350 to 400 °C", "optB88-vdW": "375 to 400 °C"}, "caveat": "Within rev-vdW-DF2's window, a long dose of the precursor by itself favours solid RhF3. It might go on decomposing on that solid, which the model can't show, so a real window may end far lower.", "solids_within_a_cycle": "At 400 °C rev-vdW-DF2 favours solid C after Rh(hfac)(CO)2, by 0.03 eV an atom; and RhO2 after O3, by 1.05 eV an atom. The model keeps such atoms on top, for another dose to remove, so a real film may be less pure, or that solid.", "self-limited growth, without the window's other conditions": {"rev-vdW-DF2": "375 to 400 °C", "r²SCAN+rVV10": "325 to 400 °C", "optB88-vdW": "375 to 400 °C", "RPBE": "none"}}}